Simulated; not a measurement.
{"material": "amorphous Mo₅₇N₂₄Zn₁₉", "nominal_atomic_percent": {"Mo": 57.0, "N": 24.0, "Zn": 19.0}, "how_its_cells_were_made": "The learned potential PET-MAD-S 1.6 cooled 6 melts of about 100 atoms (starting temperature 3000 to 3500 K) at 65 to 77 K/ps, with its pressure corrected to DFT's, to 45% of their starting temperature, and then to 300 K in a few ps. VASP, in r²SCAN at one k-point, without spin, then relaxed each glass's atoms and volume at 0 K. Springs keep nitrogen atoms from pairing while a cell is hot, so a real melt might lose that nitrogen as gas. So fast a quench leaves more disorder than a real glass has, and the composition may really crystallise or unmix.", "cell": "Number 1 of 5. One cell's values scatter about the glass's.", "atoms_in_the_cell": {"Mo": 57, "N": 24, "Zn": 19}, "structure": {"method": "A learned potential's quench, relaxed in r²SCAN by VASP.", "cubic_cell_side_angstrom": 11.025, "positions_angstrom": {"Mo": [[7.86, 1.82, 7.29], [8.97, 3.51, 3.23], [7.74, 6.73, 5.73], [10.23, 7.3, 6.6], [6.31, 6.06, 1.82], [2.52, 9.11, 3.97], [4.38, 5.15, 5.42], [2.38, 4.85, 2.97], [8.7, 9.62, 6.69], [10.28, 8.55, 9.19], [9.16, 1.06, 4.95], [4.01, 0.28, 9.78], [3.52, 6.98, 2.17], [0.29, 2.38, 9.45], [10.91, 9.28, 4.35], [2.22, 3.36, 6.54], [0.03, 4.6, 1.95], [8.9, 6.73, 0.03], [5.16, 10.72, 3.25], [8.88, 3.99, 5.9], [8.24, 1.27, 10.11], [6.29, 6.58, 10.27], [0.36, 4.92, 7.34], [1.66, 9.52, 9.75], [0.73, 7.22, 0.24], [8.87, 4.01, 8.58], [1.23, 0.59, 5.13], [1.74, 2.93, 1.07], [3.91, 10.57, 5.56], [8.15, 9.57, 10.12], [1.2, 5.06, 10.22], [5.86, 2.18, 9.84], [8.4, 11.0, 1.99], [6.65, 4.9, 4.05], [7.02, 2.17, 1.78], [2.25, 0.91, 7.83], [3.4, 7.16, 10.11], [6.34, 10.85, 8.31], [6.45, 2.4, 4.63], [5.39, 7.77, 3.95], [3.03, 2.89, 9.48], [7.25, 4.17, 10.99], [6.98, 8.75, 1.6], [8.09, 7.22, 8.36], [4.19, 4.49, 0.5], [9.07, 7.07, 3.44], [3.68, 9.1, 8.19], [6.16, 8.66, 6.5], [10.38, 0.01, 8.18], [4.77, 1.98, 7.08], [3.8, 2.32, 4.07], [1.11, 9.42, 6.79], [4.28, 1.63, 1.22], [3.76, 9.7, 1.02], [2.93, 5.32, 7.81], [1.77, 0.76, 10.99], [0.08, 0.99, 2.83]], "N": [[2.41, 8.36, 0.42], [9.04, 5.68, 7.15], [2.91, 4.02, 4.73], [8.09, 7.05, 1.79], [4.67, 6.44, 0.58], [10.75, 4.3, 9.15], [4.76, 5.9, 3.45], [8.03, 1.67, 3.47], [3.18, 4.97, 9.78], [8.64, 5.31, 4.29], [4.29, 0.03, 7.73], [3.47, 3.39, 2.07], [9.17, 8.27, 5.11], [10.59, 10.65, 6.05], [3.05, 1.4, 5.84], [5.42, 1.69, 2.99], [9.43, 1.85, 8.62], [10.49, 5.63, 0.43], [7.5, 4.3, 2.02], [7.42, 9.14, 8.17], [5.09, 8.87, 2.28], [8.05, 5.57, 9.65], [5.64, 3.1, 0.6], [9.74, 10.74, 3.49]], "Zn": [[1.07, 9.69, 1.73], [9.91, 2.35, 0.83], [5.46, 8.99, 10.14], [10.97, 5.38, 4.58], [1.61, 6.89, 5.52], [6.43, 4.11, 6.66], [6.21, 11.0, 0.32], [0.29, 3.02, 4.44], [1.35, 7.27, 8.33], [6.61, 0.07, 5.66], [0.81, 7.18, 2.99], [5.3, 6.65, 7.79], [5.33, 4.41, 8.76], [2.57, 0.4, 2.71], [3.72, 7.76, 6.0], [10.35, 10.89, 0.0], [7.54, 9.4, 4.15], [9.83, 8.86, 1.27], [10.79, 2.33, 6.76]]}}, "density": {"method": "The volume that VASP's r²SCAN gave after the learned potential's quench.", "known_error": "Against 31 measured amorphous metals it was 3% high on average, and its root-mean-square error in a change was 9%.", "g_per_cm3": 8.73}, "resistivity": {"method": "Calculated by the Kubo–Greenwood formula, in r²SCAN without spin, by our plane-wave PAW DFT code, at 500 eV on a shifted 3×3×3 mesh. The formula's delta function is broadened to a half-width of 0.1 eV at 1/e of its height. The conductivity is averaged over the axes. The structure is VASP's relaxed one, with no thermal motion, so the temperature enters only by the Fermi function. Spin–orbit coupling, localisation beyond the cell, and a real sample's impurities, voids and surfaces are left out.", "known_error": "It narrowly missed our bar on 93 measured amorphous metals with under 40% of Mn, Fe and Co. It was about 10% low on average, and the root-mean-square error of the logarithm was 26% (32% among films), against 53% for one constant. By a split made afterwards, the 71 that are based on transition metals give 21% against 28%, with 83% of clearly different pairs in the right order, where our bar is 85%. All ten that measure over 300 µΩ cm came out at 0.4 to 0.7 of that. Only one of the 93 held nitrogen, and none was a boride or phosphide of an early transition metal.", "cautions": ["Some of these results are doubtful; see the notes after them."], "at_300_k_microohm_cm": 196.0, "at_other_broadenings_microohm_cm": {"0.05 eV": 214.0, "0.2 eV": 186.0, "0.4 eV": 174.0}, "notes_on_the_results": {"cautions": ["In this cell, the program found no broadening at which the conductivity is level at 300 K.", "Among the checked alloys that were calculated at 100 to 200 µΩ cm, one constant did as well as this method (22%), so a small difference from another such alloy may not be real."]}}, "density_of_states": {"method": "Our sums over the same levels, in r²SCAN without spin, by our plane-wave PAW DFT code, each broadened by exp(−x²/s²) with s = 0.15 eV, and counting both spins.", "known_error": "It wasn't checked against measurements. A measured Sommerfeld coefficient is larger than the bare one, by the electrons' coupling to vibrations and spins.", "at_the_fermi_level_per_ev_and_atom": 0.52}, "run_times": ["r²SCAN ground state and Kubo–Greenwood sums in our DFT code (100 atoms): 184 s on 16 vCPUs (AMD EPYC)."]}